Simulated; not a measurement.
{"film": "organosilicate glass (SiCOH) with two methyl groups to three Si", "guest": "K", "method": "Plane-wave PAW DFT in our DFT code, at Γ, in fixed periodic cells with one added atom of the guest. Many starts were proposed by a learned potential, and r²SCAN found every structure here, with a cutoff of 330 eV, coarse grids and a held total spin. Energies are single points at those structures, with a free spin and the program's search for lower electronic states, in r²SCAN, r²SCAN+rVV10 and PBEsol at 570 eV, and in HSE06 and DD-PBE0 at 510 eV. (The cutoffs are smooth, and the program's warnings quote their upper ends, 10% higher.) Another method may prefer another site, spin or path than r²SCAN's. DD-PBE0 is PBE0 with 1/ε∞ of exact exchange, here 0.48. A full shell with a wide gap was tested for a magnetic state only in r²SCAN. There is no spin–orbit coupling, and no thermal or zero-point term. A cell's highest filled and lowest empty Kohn–Sham levels are given where they lie at the guest, shifted for its images, which can put them outside the gap.", "cells": "The film is modelled by 5 periodic cells, with no surface, which were chosen from 12 for a low energy and a wide gap. Each was built from chosen groups, with no dangling bond, by Wooten, Winer and Weaire's bond switching on our own rough springs, at a chosen 1.45 g/cm³, so its chemistry is assumed, and a deposited film has more defects. The learned potential PET-MAD-S 1.6 then relaxed each, with or without a brief anneal, and kept whichever of 50 or more local disturbances lowered it, and r²SCAN+rVV10 relaxed it to zero stress. This record uses 4 of them.", "check_against_measurements": "We found no measured energy of solution or charge level to check these against. Ten ions' bonds in silica, two silicate glasses and As₂Se₃ were a mean of 3.7% from those in X-ray absorption, and mostly too long, which missed our mark of 3%. The measured ions have compensating charges nearby, which these lack, and six are in a glass of another composition.", "known_errors": "Cells scatter by a median 0.14 eV, and in 10 trials another seed's first search moved the stablest energy by a mean of 0.15 eV (each about 6% of a typical one), and at worst by 0.65 eV. In cells four times as large, 9 energies at charge +1 moved by a mean of 0.02 eV (about 1%), 16 at +2 by 0.10 eV (2%), and 10 at higher charges by 0.25 eV (5%), and at worst by 0.53 eV. About a tenth of charged sites have a potential that is centred away from the guest, and can be further off. VASP's r²SCAN, at the same structures, differed from 21 energies of solution by a mean of 0.04 eV (1.5%). A search twice as hard found a site over 0.1 eV lower for 16 of 81 charges, and ended that much higher for 3. Real films have rarer and deeper sites, and other defects, than a few small cells do, and their density may differ.", "film_alone": {"atoms_in_a_cell": {"Si": 27, "C": 18, "O": 45, "H": 54}, "density_g_per_cm3": 1.6, "r²SCAN_permittivity_at_Γ_as_a_median_of_three_cells": {"static": 3.08, "optical": 2.09}, "gap_at_Γ_eV": {"r²SCAN": 6.3, "r²SCAN+rVV10": 6.16, "PBEsol": 5.66, "HSE06": 7.13, "DD-PBE0": 9.95}}, "definitions": "An energy of solution is that of moving one atom from its own crystal (bcc K, relaxed in each semilocal method on a dense mesh), or from the vacuum, to the lowest site found in a cell. Any electrons go to or from the middle of that method's gap. A real contact sets another Fermi level, and each eV higher adds the charge × 1 eV, so a negative energy needn't mean that the metal dissolves. A charge is the whole cell's, and needn't be the guest's oxidation state. Its images are corrected by Kumagai and Oba's scheme. Charges from 0 to +1 were tried. A learned potential relaxed over 100 starts in a cell, in its voids and its bonds, and at each charge r²SCAN relaxed the lowest few and some others. The guest replaces no atom, so a slow reaction with the film could end lower. A charge has values only if r²SCAN leaves no loose electron, hole or spin in the film in at least half of the cells, though the film's own bonds may take up or give a pair of electrons. A level under 0 or over the gap lies in a band. Two of the film's atoms count as bonded up to 0.33 Å over their covalent radii's sum, unless both are Si, Ge, B or P and they share two or more N, O or C neighbours. A bond is listed as broken or made only if their distance also changes by over 0.5 Å, and a metal's contacts with metals, Si or Ge aren't listed.", "stablest_charge_at_mid-gap": {"r²SCAN": "+1", "r²SCAN+rVV10": "+1", "PBEsol": "+1", "HSE06": "+1", "DD-PBE0": "+1"}, "its_mean_energy_of_solution_eV": {"from_its_crystal": {"r²SCAN": -1.98, "r²SCAN+rVV10": -2.19, "PBEsol": -1.78}, "from_the_free_atom": {"r²SCAN": -2.83, "r²SCAN+rVV10": -3.11, "PBEsol": -2.71, "HSE06": -2.86, "DD-PBE0": -3.25}}, "references'_moments_μB": {"the_free_atom": 1.0}, "methods_agree_on": {"the_sign_from_its_crystal": true, "the_sign_from_the_free_atom": true}, "by_charge": {"+1": {"mean_from_its_crystal_eV": {"r²SCAN": -1.98, "r²SCAN+rVV10": -2.19, "PBEsol": -1.78}, "mean_from_the_free_atom_eV": {"r²SCAN": -2.83, "r²SCAN+rVV10": -3.11, "PBEsol": -2.71, "HSE06": -2.86, "DD-PBE0": -3.25}, "r²SCAN_lowest_sites": {"cell 1": {"from_its_crystal_eV": -1.98, "charge_correction_in_that_eV": 0.53, "film's_bonds_changed": "none", "neighbours_Å": "H 2.67, O 2.72, H 2.79, O 2.91, O 2.94, O 2.96, O 2.96, O 3.22", "guest's_Bader_charge_e": 0.9, "cell's_moment_μB": 0, "atoms_within_3.6_Å_of_the_guest_xyz": "H -0.02 1.55 2.17; O -1.57 -1.39 -1.74; H 2.51 0.09 1.21; O 2.53 0.20 -1.42; O 0.93 -1.61 -2.28; O -2.20 1.90 -0.54; O 0.16 2.89 -0.63; O 0.11 -1.82 2.66; H 1.71 0.43 2.76; C 2.38 -0.25 2.24; H -1.75 1.31 2.53; O -3.36 -0.40 -0.16; C -0.86 1.88 2.79; O 1.85 -2.80 0.96; Si -0.55 -1.90 -2.92; Si 1.71 -1.98 2.38"}, "cell 2": {"from_its_crystal_eV": -1.96, "charge_correction_in_that_eV": 0.54, "film's_bonds_changed": "none", "neighbours_Å": "H 2.73, O 2.90, O 2.95", "guest's_Bader_charge_e": 0.93, "cell's_moment_μB": 0, "atoms_within_3.6_Å_of_the_guest_xyz": "H 0.34 2.58 0.81; O -0.46 -0.51 2.82; O 2.35 -1.70 0.57; O -1.72 1.64 2.30; O 1.14 0.75 -3.02; O -3.07 1.30 0.09; O 2.96 -0.45 -1.62; C 1.07 3.00 1.50; H 2.85 0.39 2.15"}, "cell 3": {"from_its_crystal_eV": -1.96, "charge_correction_in_that_eV": 0.54, "film's_bonds_changed": "none", "neighbours_Å": "H 2.73, O 2.74, O 2.90, O 2.96, O 2.98, O 2.98, O 3.13", "guest's_Bader_charge_e": 0.91, "cell's_moment_μB": 0, "atoms_within_3.6_Å_of_the_guest_xyz": "H 0.32 1.58 -2.21; O 0.21 -1.29 2.41; O -2.55 0.42 -1.31; O -1.43 2.37 1.03; O 0.69 -2.86 0.47; O 2.13 2.08 0.00; H 2.60 -0.56 1.62; O 2.76 0.06 -1.46; C -0.47 1.44 -2.94; O -1.42 0.63 2.93; H -0.36 0.46 -3.40; Si 3.31 0.97 -0.21; H -3.02 -0.67 1.59; H -2.86 -2.05 0.48; Si -2.16 1.71 -2.26; Si 0.43 -2.89 2.08"}, "cell 4": {"from_its_crystal_eV": -2.04, "charge_correction_in_that_eV": 0.53, "film's_bonds_changed": "none", "neighbours_Å": "O 2.78, O 2.78, O 2.86, O 2.89, O 2.93", "guest's_Bader_charge_e": 0.91, "cell's_moment_μB": 0, "atoms_within_3.6_Å_of_the_guest_xyz": "O 0.40 -0.33 -2.73; O 1.79 1.48 1.53; O -1.26 2.57 0.13; O -1.23 -2.03 -1.65; O -0.96 -2.64 0.83; H -2.90 -0.03 0.65; H 2.94 -1.14 0.23; H -3.31 0.56 -0.97; C -3.42 0.76 0.09; Si -0.53 -1.65 -3.08; Si -1.80 -3.02 -0.53"}}}}, "charges_with_no_value": {"0": "In r²SCAN an electron lies in the film, away from the guest, in most or all of the cells."}, "run_times": ["the guest's starting places, by geometry alone, 4 runs: 13 to 14 s each on 4 vCPUs (AMD EPYC).", "relaxations with a learned potential, and not DFT, 16 runs (145 atoms): 4 to 43 s each on one shared H100.", "relaxations at each charge, in r²SCAN at the searches' cutoff, in our DFT code, 4 runs (145 atoms): 400 to 606 s each on 8 vCPUs (AMD EPYC, Intel Xeon).", "single points in r²SCAN, then r²SCAN+rVV10, then PBEsol, with the search for lower states, in our DFT code, 8 runs (144 to 145 atoms): 49 to 120 s each on 8 vCPUs (AMD EPYC, Intel Xeon).", "single points in HSE06, then DD-PBE0, with the search for lower states, in our DFT code, 8 runs (144 to 145 atoms): 15 to 23 s each on one H200.", "relaxations of the film with the guest taken out, in r²SCAN at the searches' cutoff, in our DFT code, 4 runs (144 atoms): 62 to 259 s each on 4 vCPUs (AMD EPYC, Intel Xeon).", "the free atom in r²SCAN, in our DFT code (1 atoms): 40 s on 8 vCPUs (AMD EPYC).", "the free atom in r²SCAN+rVV10, in our DFT code (1 atoms): 37 s on 8 vCPUs (AMD EPYC).", "the free atom in PBEsol, in our DFT code (1 atoms): 19 s on 8 vCPUs (AMD EPYC).", "the free atom in HSE06, in our DFT code (1 atoms): 25 s on 8 vCPUs (AMD EPYC).", "the free atom in DD-PBE0, in our DFT code (1 atoms): 44 s on 8 vCPUs (AMD EPYC).", "the guest's own crystal, relaxed in r²SCAN, in our DFT code (1 atoms): 12 s on 8 vCPUs (AMD EPYC).", "the guest's own crystal, relaxed in r²SCAN+rVV10, in our DFT code (1 atoms): 15 s on 8 vCPUs (AMD EPYC).", "the guest's own crystal, relaxed in PBEsol, in our DFT code (1 atoms): 11 s on 8 vCPUs (AMD EPYC)."]}